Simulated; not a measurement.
{"series": "Wurtzites with 2 As on anion sites, in a cell of 48 formula units, stress-free", "what_changes": "the host", "about": "These values are gathered from the members' own records, and the series may have further members that aren't given here. A pair of members is compared in the methods that have both. The methods disagree on it if two put it in opposite orders, each by more than any stated margin, and it's otherwise too close to tell if one is within that margin. Signs are counted likewise. A percentage is null where the mean size is within the margin. Agreement between methods doesn't show that they're right.", "quantities": [{"quantity": "the rock salt phase's energy over the wurtzite phase's, in meV per formula unit", "methods_and_checks": ["DFT, from structures that the learned potential PET-MAD proposed. Each semilocal functional has its own relaxations, and any other method is a single point on those of r²SCAN+rVV10. Rock salt's cations are always quasi-random. The nearest checks against measurements follow, for r²SCAN+rVV10. The dopant's share past which rock salt is lower than wurtzite, against where it first appears in films: 33% off on 4 values (mark 25%). This missed our marks. It's 49% against 35 to 40% in AlScN, 37% against 58% in ZnMgO, and 19% against 30% in AlCrN."], "members": [{"member": "AlN", "r²SCAN+rVV10": 430.9, "r²SCAN": 470.8, "PBEsol": 329.5, "LDA": 320.5, "HSE06": 421.9}, {"member": "GaN", "note": "No value, as the rock salt phase distorted past our own limit of 0.40 Å rms."}, {"member": "Al0.75Sc0.25N", "r²SCAN+rVV10": 269.1, "r²SCAN": 311.5, "PBEsol": 179.0, "LDA": 163.1, "HSE06": 273.0}, {"member": "Al0.67Sc0.33N", "r²SCAN+rVV10": 199.8, "r²SCAN": 241.2, "PBEsol": 121.1, "LDA": 102.8, "HSE06": 207.8}], "agreement": {"margin": 2.0, "all methods": {"on_each_member's_sign": {"agree": 3, "disagree": 0}, "on_each_pair's_order": {"agree": 3, "disagree": 0}}, "r²SCAN against r²SCAN+rVV10": {"on_each_member's_sign": {"agree": 3, "disagree": 0}, "on_each_pair's_order": {"agree": 3, "disagree": 0}, "mean_difference": 41.2, "mean_absolute_difference_as_percent_of_the_mean_size": 13.7, "mean_absolute_difference_in_changes_between_members_as_percent_of_their_mean_size": 1.1}, "PBEsol against r²SCAN+rVV10": {"on_each_member's_sign": {"agree": 3, "disagree": 0}, "on_each_pair's_order": {"agree": 3, "disagree": 0}, "mean_difference": -90.1, "mean_absolute_difference_as_percent_of_the_mean_size": 30.0, "mean_absolute_difference_in_changes_between_members_as_percent_of_their_mean_size": 9.8}, "LDA against r²SCAN+rVV10": {"on_each_member's_sign": {"agree": 3, "disagree": 0}, "on_each_pair's_order": {"agree": 3, "disagree": 0}, "mean_difference": -104.0, "mean_absolute_difference_as_percent_of_the_mean_size": 34.8, "mean_absolute_difference_in_changes_between_members_as_percent_of_their_mean_size": 5.8}, "HSE06 against r²SCAN+rVV10": {"on_each_member's_sign": {"agree": 3, "disagree": 0}, "on_each_pair's_order": {"agree": 3, "disagree": 0}, "mean_difference": 0.967, "mean_absolute_difference_as_percent_of_the_mean_size": 2.3, "mean_absolute_difference_in_changes_between_members_as_percent_of_their_mean_size": 7.4}}}, {"quantity": "the wurtzite phase's gap, in eV", "methods_and_checks": ["DFT, from structures that the learned potential PET-MAD proposed. Each semilocal functional has its own relaxations, and any other method is a single point on those of r²SCAN+rVV10. The gap counts a defect's level. The nearest checks against measurements follow. The HSE06 gap, against AlScN, AlBN, AlYN and ZnMgO films: 12% off on 13 values (mark 10%); the changes are 39% off; 7 of 8 go the right way. This missed our marks."], "members": [{"member": "AlN", "r²SCAN+rVV10": 3.79, "r²SCAN": 3.8, "PBEsol": 3.06, "LDA": 3.3, "HSE06": 4.38}, {"member": "GaN", "r²SCAN+rVV10": 1.8, "r²SCAN": 1.79, "PBEsol": 1.32, "LDA": 1.53, "HSE06": 2.58}, {"member": "Al0.75Sc0.25N", "r²SCAN+rVV10": 2.89, "r²SCAN": 2.91, "PBEsol": 2.46, "LDA": 2.42, "HSE06": 3.62}, {"member": "Al0.67Sc0.33N", "r²SCAN+rVV10": 2.51, "r²SCAN": 2.54, "PBEsol": 2.08, "LDA": 2.0, "HSE06": 3.18}], "agreement": {"margin": 0.03, "all methods": {"on_each_member's_sign": {"agree": 4, "disagree": 0}, "on_each_pair's_order": {"agree": 6, "disagree": 0}}, "r²SCAN against r²SCAN+rVV10": {"on_each_member's_sign": {"agree": 4, "disagree": 0}, "on_each_pair's_order": {"agree": 6, "disagree": 0}, "mean_difference": 0.0125, "mean_absolute_difference_as_percent_of_the_mean_size": 0.6, "mean_absolute_difference_in_changes_between_members_as_percent_of_their_mean_size": 2.0}, "PBEsol against r²SCAN+rVV10": {"on_each_member's_sign": {"agree": 4, "disagree": 0}, "on_each_pair's_order": {"agree": 6, "disagree": 0}, "mean_difference": -0.517, "mean_absolute_difference_as_percent_of_the_mean_size": 18.8, "mean_absolute_difference_in_changes_between_members_as_percent_of_their_mean_size": 15.0}, "LDA against r²SCAN+rVV10": {"on_each_member's_sign": {"agree": 4, "disagree": 0}, "on_each_pair's_order": {"agree": 6, "disagree": 0}, "mean_difference": -0.435, "mean_absolute_difference_as_percent_of_the_mean_size": 15.8, "mean_absolute_difference_in_changes_between_members_as_percent_of_their_mean_size": 11.7}, "HSE06 against r²SCAN+rVV10": {"on_each_member's_sign": {"agree": 4, "disagree": 0}, "on_each_pair's_order": {"agree": 6, "disagree": 0}, "mean_difference": 0.693, "mean_absolute_difference_as_percent_of_the_mean_size": 25.2, "mean_absolute_difference_in_changes_between_members_as_percent_of_their_mean_size": 9.9}}}, {"quantity": "the barrier to uniform reversal by the layered hexagonal structure, in meV per formula unit", "methods_and_checks": ["DFT, from structures that the learned potential PET-MAD proposed. Each semilocal functional has its own relaxations, and any other method is a single point on those of r²SCAN+rVV10. A barrier is its top over the starting state, so it leaves out the larger climb from any lower structure on the way. Barriers have no measured values. The nearest checks against measurements follow, for r²SCAN+rVV10. The steepest slope of a uniform reversal's energy against its polarisation, in stress-free cells, against alloy films' coercive fields: 4.0 times as large on 9 values (mark 50%). This missed our marks. In clamped AlScN it's 6 times. Films switch by nuclei and moving walls. That slope's relative changes, against those of coercive fields: the changes are 39% off; 12 of 14 go the right way. This met our marks."], "members": [{"member": "AlN", "r²SCAN+rVV10": 299.3, "r²SCAN": 307.4, "PBEsol": 262.5, "LDA": 263.8, "HSE06": 296.9}, {"member": "GaN", "r²SCAN+rVV10": 515.8, "r²SCAN": 518.1, "PBEsol": 491.0, "LDA": 510.6, "HSE06": 514.6}, {"member": "Al0.75Sc0.25N", "r²SCAN+rVV10": 206.6, "r²SCAN": 215.6, "PBEsol": 166.6, "LDA": 162.3, "HSE06": 206.6}, {"member": "Al0.67Sc0.33N", "r²SCAN+rVV10": 152.7, "r²SCAN": 162.5, "PBEsol": 117.4, "LDA": 111.0, "HSE06": 152.9}], "agreement": {"margin": 2.0, "all methods": {"on_each_member's_sign": {"agree": 4, "disagree": 0}, "on_each_pair's_order": {"agree": 6, "disagree": 0}}, "r²SCAN against r²SCAN+rVV10": {"on_each_member's_sign": {"agree": 4, "disagree": 0}, "on_each_pair's_order": {"agree": 6, "disagree": 0}, "mean_difference": 7.3, "mean_absolute_difference_as_percent_of_the_mean_size": 2.5, "mean_absolute_difference_in_changes_between_members_as_percent_of_their_mean_size": 2.0}, "PBEsol against r²SCAN+rVV10": {"on_each_member's_sign": {"agree": 4, "disagree": 0}, "on_each_pair's_order": {"agree": 6, "disagree": 0}, "mean_difference": -34.2, "mean_absolute_difference_as_percent_of_the_mean_size": 11.7, "mean_absolute_difference_in_changes_between_members_as_percent_of_their_mean_size": 4.0}, "LDA against r²SCAN+rVV10": {"on_each_member's_sign": {"agree": 4, "disagree": 0}, "on_each_pair's_order": {"agree": 6, "disagree": 0}, "mean_difference": -31.7, "mean_absolute_difference_as_percent_of_the_mean_size": 10.8, "mean_absolute_difference_in_changes_between_members_as_percent_of_their_mean_size": 10.4}, "HSE06 against r²SCAN+rVV10": {"on_each_member's_sign": {"agree": 4, "disagree": 0}, "on_each_pair's_order": {"agree": 6, "disagree": 0}, "mean_difference": -0.85, "mean_absolute_difference_as_percent_of_the_mean_size": 0.3, "mean_absolute_difference_in_changes_between_members_as_percent_of_their_mean_size": 0.8}}}, {"quantity": "the barrier on the lowest free path found, in meV per formula unit", "methods_and_checks": ["DFT, from structures that the learned potential PET-MAD proposed. Each semilocal functional has its own relaxations, and any other method is a single point on those of r²SCAN+rVV10. A barrier is its top over the starting state, so it leaves out the larger climb from any lower structure on the way. On a free path the rows of atoms needn't reverse in step, so its barrier depends on the cell's size. The main method is r²SCAN+rVV10. The other methods have only the saddle that is highest in the main one. Barriers have no measured values. The nearest checks against measurements follow, for r²SCAN+rVV10. The steepest slope of a uniform reversal's energy against its polarisation, in stress-free cells, against alloy films' coercive fields: 4.0 times as large on 9 values (mark 50%). This missed our marks. In clamped AlScN it's 6 times. Films switch by nuclei and moving walls. That slope's relative changes, against those of coercive fields: the changes are 39% off; 12 of 14 go the right way. This met our marks."], "members": [{"member": "AlN", "r²SCAN+rVV10": 94.7, "r²SCAN": 91.8, "PBEsol": 91.9, "LDA": 94.9, "HSE06": 92.8}, {"member": "GaN", "r²SCAN+rVV10": 116.9, "r²SCAN": 112.5, "PBEsol": 110.4, "LDA": 116.7, "HSE06": 110.8}, {"member": "Al0.75Sc0.25N", "r²SCAN+rVV10": 79.2, "r²SCAN": 76.1, "PBEsol": 76.5, "LDA": 79.6, "HSE06": 76.2}, {"member": "Al0.67Sc0.33N", "r²SCAN+rVV10": 63.2, "r²SCAN": 58.9, "PBEsol": 64.0, "LDA": 67.8, "HSE06": 57.7}], "agreement": {"margin": 2.0, "all methods": {"on_each_member's_sign": {"agree": 4, "disagree": 0}, "on_each_pair's_order": {"agree": 6, "disagree": 0}}, "r²SCAN against r²SCAN+rVV10": {"on_each_member's_sign": {"agree": 4, "disagree": 0}, "on_each_pair's_order": {"agree": 6, "disagree": 0}, "mean_difference": -3.68, "mean_absolute_difference_as_percent_of_the_mean_size": 4.2, "mean_absolute_difference_in_changes_between_members_as_percent_of_their_mean_size": 3.2}, "PBEsol against r²SCAN+rVV10": {"on_each_member's_sign": {"agree": 4, "disagree": 0}, "on_each_pair's_order": {"agree": 6, "disagree": 0}, "mean_difference": -2.8, "mean_absolute_difference_as_percent_of_the_mean_size": 3.6, "mean_absolute_difference_in_changes_between_members_as_percent_of_their_mean_size": 12.5}, "LDA against r²SCAN+rVV10": {"on_each_member's_sign": {"agree": 4, "disagree": 0}, "on_each_pair's_order": {"agree": 6, "disagree": 0}, "mean_difference": 1.25, "mean_absolute_difference_as_percent_of_the_mean_size": 1.5, "mean_absolute_difference_in_changes_between_members_as_percent_of_their_mean_size": 8.3}, "HSE06 against r²SCAN+rVV10": {"on_each_member's_sign": {"agree": 4, "disagree": 0}, "on_each_pair's_order": {"agree": 6, "disagree": 0}, "mean_difference": -4.13, "mean_absolute_difference_as_percent_of_the_mean_size": 4.7, "mean_absolute_difference_in_changes_between_members_as_percent_of_their_mean_size": 8.6}}}, {"quantity": "the polarisation that reverses by the layered hexagonal structure, in μC/cm²", "methods_and_checks": ["DFT, from structures that the learned potential PET-MAD proposed. Each semilocal functional has its own relaxations, and any other method is a single point on those of r²SCAN+rVV10. The nearest checks against measurements follow, for r²SCAN+rVV10. The polarisation, against the remanent one of AlScN, AlBN, AlYN, AlGdN, GaScN and ZnMgO films: 7% off on 15 values (mark 10%); the changes are 37% off; 6 of 6 go the right way. This met our marks."], "members": [{"member": "AlN", "r²SCAN+rVV10": 129.9, "r²SCAN": 129.6, "PBEsol": 128.9, "LDA": 130.9}, {"member": "GaN", "r²SCAN+rVV10": 130.8, "r²SCAN": 130.2, "PBEsol": 130.3, "LDA": 133.1}, {"member": "Al0.75Sc0.25N", "r²SCAN+rVV10": 111.7, "r²SCAN": 111.8, "PBEsol": 110.5, "LDA": 111.9}, {"member": "Al0.67Sc0.33N", "r²SCAN+rVV10": 110.1, "r²SCAN": 110.4, "PBEsol": 109.2, "LDA": 110.3}], "agreement": {"margin": 0.3, "all methods": {"on_each_member's_sign": {"agree": 4, "disagree": 0}, "on_each_pair's_order": {"agree": 6, "disagree": 0}}, "r²SCAN against r²SCAN+rVV10": {"on_each_member's_sign": {"agree": 4, "disagree": 0}, "on_each_pair's_order": {"agree": 6, "disagree": 0}, "mean_difference": -0.125, "mean_absolute_difference_as_percent_of_the_mean_size": 0.3, "mean_absolute_difference_in_changes_between_members_as_percent_of_their_mean_size": 3.9}, "PBEsol against r²SCAN+rVV10": {"on_each_member's_sign": {"agree": 4, "disagree": 0}, "on_each_pair's_order": {"agree": 6, "disagree": 0}, "mean_difference": -0.9, "mean_absolute_difference_as_percent_of_the_mean_size": 0.7, "mean_absolute_difference_in_changes_between_members_as_percent_of_their_mean_size": 2.7}, "LDA against r²SCAN+rVV10": {"on_each_member's_sign": {"agree": 4, "disagree": 0}, "on_each_pair's_order": {"agree": 6, "disagree": 0}, "mean_difference": 0.925, "mean_absolute_difference_as_percent_of_the_mean_size": 0.8, "mean_absolute_difference_in_changes_between_members_as_percent_of_their_mean_size": 8.8}}}]}